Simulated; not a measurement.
{"formula": "Fe12NiGe3", "space_group": "Pm-3m", "property": "plasma frequency and Fermi velocity", "method": {"name": "r²SCAN", "program": "The DFT code and BoltzTraP2 26.3.1", "known_error": "In our tests on 28 metals, its plasma frequencies missed the measured ones by 13% in the median and were mostly too high, most of all in the magnets Fe and FeSn, at 1.7 and 2.6 times the measured."}, "notes": ["BoltzTraP2 interpolated the bands from 5200 irreducible k-points. The sums over the Fermi surface are at 300 K, without spin–orbit coupling. The plasma frequency is Drude's, unscreened. All electrons are taken to have one mean free path λ, which isn't calculated. Correlations that make electrons heavier are left out.", "These are the figures of the magnetic order that is given, and can change much with that order.", "The remaining notes are on the crystal's structure and ground state.", "r²SCAN puts the magnetic metals Cr, Fe and Co too low in energy beside many of their compounds, so one that has been made can seem unstable, most of all where that element is among its competing phases.", "r²SCAN can give a metal moments that are too large, or that the real one lacks, and can choose the wrong order."], "structure": {"cell": {"a": 5.767}, "sites": [["Fe", "1a", 0, 0, 0], ["Fe", "3d", 0.5, 0, 0], ["Fe", "8g", 0.2473, 0.2473, 0.2473], ["Ni", "1b", 0.5, 0.5, 0.5], ["Ge", "3c", 0, 0.5, 0.5]], "relaxed_in": "r²SCAN", "starting_structure": "a calculated one, made by putting other elements into a structure from the Materials Project or the Crystallography Open Database and relaxing it with the learned potential PET-OMat"}, "values": {"plasma_frequency_eV": 4.78, "rms_fermi_velocity_1e5_m_per_s": 4.02, "resistivity_times_mean_free_path_1e-16_ohm_m2": 12.0, "spin_polarisation_of_current_percent": 83}, "ground_state": {"method": "r²SCAN", "program": "dft", "energy_above_hull_meV_per_atom": 71, "magnetic_order": "ferromagnetic"}, "notes_on_the_results": {"notes": ["The mean plasma frequency is 4.57 eV for the majority spin and 1.40 eV for the minority spin, which add in squares. In these sums the two spins have 0.18 and 0.47 states per eV and atom, with root-mean-square velocities of 7.25 and 1.39 × 10⁵ m/s. With one relaxation time, the current's spin polarisation is 83%, in favour of the majority spin."]}, "run_times": {"this_property": ["r²SCAN single point with band energies, 45 runs (16 atoms, 500 k-points, spin-polarised): from 16 s (bands at 28 k-points) to 86 s (bands at 277 k-points) on 16 vCPUs, summing to 30 min.", "BoltzTraP2, band interpolation and Boltzmann transport, 6 runs (16 atoms, 21 bands): from 14 s (55 irreducible k-points) to 80 s (1,938 irreducible k-points) on 4 vCPUs (AMD EPYC), summing to 2.8 min.", "BoltzTraP2, band interpolation and Boltzmann transport (16 atoms, 21 bands, 5,200 irreducible k-points): 7.3 min on 32 vCPUs (AMD EPYC).", "Together these used 12 vCPU-hours."]}}